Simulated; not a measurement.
{"formula": "SrP2S6", "space_group": "C2/c", "property": "Bader charges", "method": {"name": "r²SCAN+rVV10, with Bader's analysis of the density", "program": "our DFT code", "known_error": "In our tests on over 100 crystals, our DFT code's and VASP's mean charges of an element differed by 0.01 e in the median, and by about 0.3 e at most, in perchlorates, where our DFT code's match a calculation with all the electrons."}, "notes": ["Sites are numbered by element in the order of the structure's list, and are given only where an element's atoms differ by 0.05 e or more.", "A Bader charge is not an oxidation state: in a salt it's usually smaller, and in an alloy it also counts how the atoms share the space.", "Our own script averages the atoms' charges, and gives any maximum of the density on a bond between two like atoms of a non-metal or metalloid to those atoms.", "The remaining notes are on the crystal's structure and ground state.", "The gap in r²SCAN+rVV10 is typically 20 to 30% too narrow, by our tests."], "values": {"mean_charges_e": {"Sr": 1.6, "P": 1.68, "S": -0.83}, "charges_of_unlike_sites_e": {"S1": -0.97, "S2": -0.97, "S3": -0.54}, "mean_basin_volumes_Å3": {"Sr": 20.1, "P": 10.3, "S": 29.9}}, "structure": {"cell": {"a": 12.038, "b": 13.011, "c": 5.684, "beta": 98.77}, "sites": [["Sr", "4e", 0, 0.1294, 0.25], ["P", "8f", 0.2073, 0.4231, 0.2268], ["S", "8f", 0.1234, 0.0848, 0.7458], ["S", "8f", 0.1276, 0.3043, 0.0727], ["S", "8f", 0.1492, 0.4353, 0.5586]], "relaxed_in": "r²SCAN+rVV10", "starting_structure": "a calculated one from the Alexandria database"}, "ground_state": {"method": "r²SCAN+rVV10", "program": "our DFT code", "energy_above_hull_meV_per_atom": 95, "magnetic_order": "none"}, "run_times": {"this_property": ["Our DFT code, r²SCAN+rVV10 single point with Bader charges (18 atoms, 90 k-points): 15 s on 16 vCPUs (AMD EPYC)."]}}